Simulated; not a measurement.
{"formula": "Cu(O2)F", "space_group": "C222_1", "property": "magnetic ground state among collinear orders", "method": {"name": "r²SCAN+rVV10", "program": "dft", "known_error": "On oxides and halides that come out as metals without a U in our tests, it told rightly whether a magnet has a net moment or is an antiferromagnet in 25 of 44, and gave moments to 32 of 38 that have no magnetic order. Its competing phases and elements may have used any of our builds. Put on one zero, their energies agreed within 0.13 meV per atom in nine of ten, but about one magnetic run in fifty ended in another state."}, "notes": ["r²SCAN+rVV10 puts Cu's and Ag's filled d levels too high, so such a compound's gap is typically 0.8 to 1.5 eV too narrow, and can close."], "caution": "Some of these results are doubtful; see the notes after them.", "structure": {"cell": {"a": 5.737, "b": 6.263, "c": 4.546}, "sites": [["Cu", "4b", 0, 0.2145, 0.25], ["O", "8c", 0.1361, 0.3974, 0.9781], ["F", "4a", 0.1224, 0, 0]], "relaxed_in": "r²SCAN+rVV10", "starting_structure": "a calculated one from the Open Quantum Materials Database"}, "values": {"magnetic_order": "none", "kind_of_order_is_decided_in_this_method": true, "net_moment_μB_per_formula_unit": 0.0}, "ground_state": {"method": "r²SCAN+rVV10", "program": "dft", "energy_above_hull_meV_per_atom": 129}, "notes_on_the_results": {"notes": ["The crystal's relaxation began in space group P2_1 with 8 atoms in the primitive cell, and ended within 0.03 Å of the higher symmetry of space group C222_1.", "The crystal's strongest bonds, judged by their lengths, formed layers before its relaxation, and now form a three-dimensional network.", "Another structure of this formula, one from the Materials Project in space group Pmn2_1, lies 8 meV per atom below the crystal.", "No lower state came from starting with parallel or opposed spins."]}}